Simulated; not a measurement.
{"layers_of": "Al(CH3)", "formula": "AlCH3", "series": "Only the coverage changes.", "face": "Al₃Sc(111)", "about": "Part of a network of reactions for the thermal atomic layer deposition of Al3Sc on itself. The slab was cut from the crystal at rev-vdW-DF2's lattice (a = 4.094 Å), and is 7.3 Å thick, with its lowest 50% of atoms held and Al and Sc outermost. In rev-vdW-DF2 it had the lowest surface energy of 9 endings of 5 low-index faces that aren't polar, each in its smallest cell, at chemical potentials midway between those of the film's equilibria with its two neighbouring solids. In rev-vdW-DF2's tests of this slab with Cl, CO and an adatom, a finer k-mesh than the energies' moved an energy of adsorption by up to 0.03 eV (2.3%), a wider cell (where the site was the same) by 0.04 eV (2.8%), and more held layers by 0.11 eV (7.6%), where the percentages are of those energies' mean size.", "method": "Plane-wave PAW DFT in our DFT code. rev-vdW-DF2 made the structures and vibrations, from starts that learned potentials proposed, and r²SCAN+rVV10, optB88-vdW and RPBE are single points on those structures. optB88-vdW is close kin to rev-vdW-DF2, so their agreement shows little. RPBE has no dispersion, so it binds large fragments too weakly, to the slab and to each other. A star marks what is adsorbed. Energies are electronic, with no zero-point energy unless they say so. PET-MAD ran with D3 dispersion. The slab is Al48Sc16, with its lowest 32 atoms held, in a cell of 1.16 nm² by 27.5 Å, with a dipole correction. Its k-mesh is 2×2 shifted for structures and 3×3 shifted for energies, which are extrapolated from a Gaussian smearing of 0.2 eV. Each energy had a search for lower electronic states. rev-vdW-DF2's also tested for a magnet, and the other methods have spin only where it found one. Each layer is the lowest that was found with every copy whole and touching the slab, and with no atom of the slab over about 1.8 Å from its site. It has to repeat with the cell, so an order that doesn't fit is missed. Copies may not come within bonding distance, of about 1.25 single bonds, except by metal, Si or B atoms, or as bare P. Nothing here tests a layer against breaking up, or against a compound of the film.", "known_errors": ["Against 9 binding energies of H, O and small molecules on Ru, Rh and Ir, derived from measurements, the mean absolute error was 0.33 eV (29% of the mean size) in rev-vdW-DF2, 0.49 (43%) in r²SCAN+rVV10, 0.33 (29%) in optB88-vdW and 0.29 (25%) in RPBE. In rev-vdW-DF2, all of them were too strong. RPBE's error is mostly that of NH₃ and two alkanes, which it binds too weakly or not at all. In rev-vdW-DF2, 7 differences between them of over 0.2 eV (0.61 on average) were 25% off, and 100% had the right sign. So rev-vdW-DF2 missed our pass mark (0.2 eV and 25%, with differences under 50% off and 85% right in sign). Trends between faces are barely tested. No measured case had a halogen, a precursor or a large ligand, or was on Mo or a compound.", "Against the 7 densest layers seen in vacuum on Ru and Rh, the mean absolute error was 0.10 of a layer (17% of the mean size) in rev-vdW-DF2, 0.14 (23%) in r²SCAN+rVV10, 0.10 (17%) in optB88-vdW and 0.08 (14%) in RPBE. Ours end where one more molecule binds by under 30 kT, partly at assumed temperatures, and Cl's and Br's were 56% and 31% too dense in rev-vdW-DF2, though slow sticking may limit the measured ones. Against 2 measured falls of binding with coverage on Ru, the mean absolute error was 0.18 eV (41% of the mean size) in rev-vdW-DF2, 0.15 (34%) in r²SCAN+rVV10, 0.18 (40%) in optB88-vdW and 0.07 (16%) in RPBE. So rev-vdW-DF2 met our pass mark (20% in the layers, and 0.2 eV and 50% in the falls). No measured case was of a large ligand, or on Mo or a compound.", "For 42 random fragments and faces, a search twice as long from another seed differed by 0.010 eV a copy on average over 216 counts (4% of their mean change with coverage), and 0.24 at worst, where no atom of the slab had moved by over 0.8 Å. Where one had, it was 0.037 eV a copy on average over 69 counts (11% of their mean change with coverage), and 0.23 at worst.", "In 54 random cases with no spin in the narrower cells, VASP's r²SCAN+rVV10 gave the changes in a copy's mean energy with coverage within 0.011 eV of this program's on average (2.4% of their mean size), and 0.05 eV at worst."], "search": "At each count the learned potential PET-MAD began 64 to 128 relaxations, of ordered and random arrangements and of changes to the lowest. Another learned potential also ranked the lowest, with short anneals. DFT relaxed up to 4 of each count, and a lower one may exist.", "reaction": "Al(solid) + CH4(g) → Al(CH3)* + 0.5 H2(g)", "how_to_read": "A further copy's energy is the mean for those added since the row before. Structures have z from the clean slab's highest atom, and leave out H. Distances between copies leave out H. Only the last listed copy vibrates, with everything else still, and it needn't be a typical one.", "clean_face_in_rev-vdW-DF2": {"sides_Å": [[11.58, 0.0], [-5.79, 10.03]], "repeats_of_its_smallest_cell": 4, "work_function_eV": 4.43, "highest_atoms_Å": "Sc 0.00 0.00 -0.20; Sc -2.90 5.02 -0.20; Sc 5.79 0.00 -0.20; Sc 2.89 5.02 -0.20; Al -2.90 10.00 -0.02; Al -0.01 4.99 -0.02; Al 2.89 10.00 -0.02; Al 5.78 4.99 -0.02; Al 1.43 2.52 0.00; Al -1.46 7.53 0.00; Al 7.22 2.52 0.00; Al 4.33 7.53 0.00; Al -1.43 2.53 -0.02; Al -4.32 7.54 -0.02; Al 4.36 2.53 -0.02; Al 1.47 7.54 -0.02"}, "layers": [{"copies": 1, "per_nm²": 0.9, "each_further_copy_eV": {"rev-vdW-DF2": 0.07, "r²SCAN+rVV10": 0.03, "optB88-vdW": -0.04, "RPBE": 0.28, "range": "0.32 eV, 305% of their mean size (0.11 eV without RPBE)", "signs": "differ"}, "in_rev-vdW-DF2": {"copies_by_their_bonds": {"Al to 3 Al": 1}, "bonds_to_the_slab_Å": {"Al–Al": "2.59 to 2.60"}, "mean_bader_charge_e": 0.42, "work_function_eV": 4.31, "largest_move_of_a_slab_atom_Å": 0.22, "the_last_copy's_wavenumbers_cm-1": "40 60 79 158 159 214 625 644 645 1163 1397 1398 2940 3022 3023", "structure_Å": "Al 5.78 3.34 1.72; C 5.77 3.34 3.69"}}, {"copies": 4, "per_nm²": 3.4, "each_further_copy_eV": {"rev-vdW-DF2": 0.06, "r²SCAN+rVV10": 0.08, "optB88-vdW": -0.04, "RPBE": 0.35, "range": "0.39 eV, 294% of their mean size (0.12 eV without RPBE)", "signs": "differ"}, "mean_of_all_copies_eV": {"rev-vdW-DF2": 0.06, "r²SCAN+rVV10": 0.07, "optB88-vdW": -0.04, "RPBE": 0.33}, "in_rev-vdW-DF2": {"copies_by_their_bonds": {"Al to 2 Al and 1 Sc": 3, "Al to 3 Al": 1}, "bonds_to_the_slab_Å": {"Al–Al": "2.60 to 2.73", "Al–Sc": "2.74 to 2.75"}, "to_the_nearest_other_copy_Å": "2.92 to 4.16", "contacts_of_bonding_length_between_copies": {"Al–Al": 3}, "mean_bader_charge_e": -0.05, "work_function_eV": 4.17, "largest_move_of_a_slab_atom_Å": 0.18, "the_last_copy_is_bonded": "Al to 2 Al and 1 Sc", "the_last_copy's_wavenumbers_cm-1": "51 76 93 149 173 210 619 629 632 1163 1392 1394 2933 3006 3019", "structure_Å": "Al 8.71 1.66 1.74; C 8.69 1.67 3.72; Al 4.35 4.17 1.99; C 5.09 3.75 3.77; Al 2.90 6.70 1.99; C 2.91 7.54 3.78; Al 1.43 4.17 1.99; C 0.70 3.75 3.78"}}, {"copies": 6, "per_nm²": 5.2, "each_further_copy_eV": {"rev-vdW-DF2": 0.15, "r²SCAN+rVV10": 0.34, "optB88-vdW": 0.01, "RPBE": 0.73, "range": "0.72 eV, 234% of their mean size (0.33 eV without RPBE)", "signs": "too near zero to tell"}, "mean_of_all_copies_eV": {"rev-vdW-DF2": 0.09, "r²SCAN+rVV10": 0.16, "optB88-vdW": -0.02, "RPBE": 0.47}, "in_rev-vdW-DF2": {"copies_by_their_bonds": {"Al to 2 Al and 1 Sc": 6}, "bonds_to_the_slab_Å": {"Al–Al": "2.66 to 3.08", "Al–Sc": "2.68 to 2.92"}, "to_the_nearest_other_copy_Å": "2.54 to 2.76", "contacts_of_bonding_length_between_copies": {"Al–Al": 4}, "work_function_eV": 4.09, "largest_move_of_a_slab_atom_Å": 0.17, "the_last_copy's_wavenumbers_cm-1": "112 124 159 194 210 251 592 623 630 1199 1349 1390 2796 2952 3007", "structure_Å": "Al 1.65 4.37 2.05; C 0.78 3.94 3.77; Al 4.13 5.57 2.08; C 4.97 5.90 3.84; Al -2.83 6.96 2.09; C -2.83 5.15 2.92; Al 1.17 9.24 2.05; C 2.00 8.64 3.74; Al 4.41 0.29 2.14; C 3.98 1.14 3.89; Al 1.70 -0.86 2.09; C 0.11 0.00 2.91"}}, {"copies": 8, "per_nm²": 6.9, "each_further_copy_eV": {"rev-vdW-DF2": 0.1, "r²SCAN+rVV10": 0.07, "optB88-vdW": 0.03, "RPBE": 0.65, "range": "0.62 eV, 292% of their mean size (0.07 eV without RPBE)", "signs": "too near zero to tell"}, "mean_of_all_copies_eV": {"rev-vdW-DF2": 0.09, "r²SCAN+rVV10": 0.14, "optB88-vdW": -0.01, "RPBE": 0.51}, "in_rev-vdW-DF2": {"copies_by_their_bonds": {"Al to 2 Al and 1 Sc": 8}, "bonds_to_the_slab_Å": {"Al–Al": "2.65 to 2.81", "Al–Sc": "2.71 to 2.95"}, "to_the_nearest_other_copy_Å": "2.56 to 2.95", "contacts_of_bonding_length_between_copies": {"Al–Al": 9}, "work_function_eV": 4.04, "largest_move_of_a_slab_atom_Å": 0.14, "the_last_copy's_wavenumbers_cm-1": "122 133 150 182 206 214 606 632 636 1157 1392 1398 2936 3010 3027", "structure_Å": "Al -0.16 8.31 2.13; C -0.03 7.87 4.08; Al 4.23 0.76 2.12; C 3.87 1.06 4.07; Al 2.89 6.68 2.03; C 3.32 7.39 3.82; Al 1.41 4.17 2.00; C 0.64 3.73 3.77; Al 1.39 10.83 2.07; C 2.17 11.29 3.82; Al 8.82 6.96 2.10; C 8.75 5.12 2.85; Al 1.74 -0.86 2.10; C 0.12 0.01 2.87; Al 4.32 4.19 2.03; C 5.15 4.20 3.83"}}, {"copies": 10, "per_nm²": 8.6, "each_further_copy_eV": {"rev-vdW-DF2": 0.74, "r²SCAN+rVV10": 0.76, "optB88-vdW": 0.68, "RPBE": 1.48, "range": "0.80 eV, 87% of their mean size (0.08 eV without RPBE)", "signs": "agree"}, "mean_of_all_copies_eV": {"rev-vdW-DF2": 0.22, "r²SCAN+rVV10": 0.26, "optB88-vdW": 0.13, "RPBE": 0.71}, "in_rev-vdW-DF2": {"copies_by_their_bonds": {"Al to 2 Al and 1 Sc": 9, "Al to 2 Al and 1 Sc; C to 1 Sc; H to 1 Sc": 1}, "bonds_to_the_slab_Å": {"Al–Al": "2.60 to 2.92", "Al–Sc": "2.69 to 3.06", "C–Sc": "2.73", "H–Sc": "2.27"}, "to_the_nearest_other_copy_Å": "2.74 to 2.87", "contacts_of_bonding_length_between_copies": {"Al–Al": 14}, "mean_bader_charge_e": -0.14, "work_function_eV": 4.25, "largest_move_of_a_slab_atom_Å": 0.24, "the_last_copy_is_bonded": "Al to 2 Al and 1 Sc", "the_last_copy's_wavenumbers_cm-1": "148 165 202 219 261 358 548 615 640 1157 1403 1407 2960 3038 3092", "structure_Å": "Al 2.66 3.32 2.07; C 1.98 2.84 3.88; Al -0.33 8.23 2.20; C -0.36 8.24 4.21; Al 7.26 4.31 2.03; C 6.61 3.81 3.83; Al 1.39 10.51 2.06; C 2.44 10.46 3.73; Al -3.94 9.38 2.04; C -5.74 10.07 2.61; Al 1.37 5.85 2.24; C 1.69 5.96 4.22; Al -2.90 6.86 2.26; C -3.15 6.70 4.26; Al 4.23 5.85 2.05; C 4.79 6.76 3.71; Al -1.49 4.33 2.10; C -1.40 3.61 3.95; Al 4.23 0.74 2.22; C 4.56 1.23 4.16"}}, {"copies": 12, "per_nm²": 10.3, "each_further_copy_eV": {"rev-vdW-DF2": 1.08, "r²SCAN+rVV10": 0.96, "optB88-vdW": 1.08, "RPBE": 1.96, "range": "1.00 eV, 79% of their mean size (0.12 eV without RPBE)", "signs": "agree"}, "mean_of_all_copies_eV": {"rev-vdW-DF2": 0.36, "r²SCAN+rVV10": 0.38, "optB88-vdW": 0.28, "RPBE": 0.91}, "in_rev-vdW-DF2": {"copies_by_their_bonds": {"Al to 2 Al and 1 Sc": 12}, "bonds_to_the_slab_Å": {"Al–Al": "2.67 to 2.98", "Al–Sc": "2.84"}, "to_the_nearest_other_copy_Å": "2.87 to 2.89", "contacts_of_bonding_length_between_copies": {"Al–Al": 24}, "mean_bader_charge_e": -0.15, "work_function_eV": 4.35, "largest_move_of_a_slab_atom_Å": 0.12, "the_last_copy's_wavenumbers_cm-1": "127 175 202 279 299 366 571 610 632 1147 1422 1433 3013 3091 3115", "structure_Å": "Al 5.45 8.40 2.12; C 4.89 8.39 4.03; Al -4.23 10.61 2.12; C -3.90 10.12 4.02; Al 8.35 3.39 2.12; C 7.78 3.38 4.03; Al -1.34 5.59 2.12; C -1.01 5.11 4.02; Al 2.56 3.39 2.12; C 1.99 3.38 4.03; Al 7.43 6.12 2.13; C 7.68 6.66 4.04; Al 1.64 6.12 2.13; C 1.89 6.66 4.04; Al 4.45 5.59 2.12; C 4.78 5.11 4.02; Al -0.34 8.40 2.12; C -0.90 8.39 4.03; Al 4.53 1.11 2.13; C 4.79 1.64 4.03; Al 1.56 10.61 2.12; C 1.89 10.12 4.02; Al 10.32 1.11 2.13; C 10.58 1.64 4.04"}}, {"copies": 13, "per_nm²": 11.2, "each_further_copy_eV": {"rev-vdW-DF2": 4.25, "r²SCAN+rVV10": 4.66, "optB88-vdW": 4.14, "RPBE": 5.12, "range": "0.98 eV, 22% of their mean size (0.52 eV without RPBE)", "signs": "agree"}, "mean_of_all_copies_eV": {"rev-vdW-DF2": 0.66, "r²SCAN+rVV10": 0.71, "optB88-vdW": 0.58, "RPBE": 1.24}, "in_rev-vdW-DF2": {"copies_by_their_bonds": {"Al to 2 Al and 1 Sc": 7, "Al to 1 Al and 1 Sc": 5, "Al to 3 Al and 1 Sc": 1}, "bonds_to_the_slab_Å": {"Al–Al": "2.60 to 3.08", "Al–Sc": "2.73 to 3.34"}, "to_the_nearest_other_copy_Å": "2.34 to 2.83", "contacts_of_bonding_length_between_copies": {"Al–Al": 23, "Al–C": 1}, "work_function_eV": 4.49, "largest_move_of_a_slab_atom_Å": 0.32, "the_last_copy_is_bonded": "Al to 2 Al and 1 Sc", "the_last_copy's_wavenumbers_cm-1": "140 149 241 282 328 376 495 619 661 1155 1417 1422 2998 3071 3087", "structure_Å": "Al 7.99 1.13 1.93; C 8.57 1.09 3.81; Al -1.71 9.28 1.86; C -3.10 9.88 3.04; Al 5.41 8.58 1.99; C 3.83 8.01 3.01; Al -0.90 3.89 2.51; C -1.12 4.02 4.50; Al 7.28 6.44 2.11; C 6.61 7.53 3.70; Al 5.40 1.80 2.37; C 4.98 1.49 4.31; Al 1.25 5.91 2.43; C 1.56 6.01 4.43; Al 4.50 4.49 2.32; C 4.61 5.00 4.26; Al -1.48 6.59 2.54; C -1.90 6.97 4.50; Al 7.27 3.80 2.63; C 7.41 3.89 4.64; Al 0.67 8.61 2.46; C 0.87 8.88 4.44; Al 1.92 3.34 2.37; C 2.06 2.86 4.34; Al -0.02 1.24 2.28; C -0.07 0.71 4.27"}}], "denser_layers": "With 14 copies PET-MAD's relaxations left no such layer: a copy broke up (32 starts). DFT didn't try that count. Beyond 12 in the cell further copies bind over 3.5 eV more weakly than a lone one in rev-vdW-DF2, so those rows are forced packings. A real layer may saturate well before that.", "lower_structures": ["In rev-vdW-DF2, with 13 in the cell, a start in which a copy broke up ended 1.88 eV a cell lower, so that layer is at best metastable."], "whether_the_methods_agree_on_further_copies": {"margin_eV": 0.05, "on_each_member's_sign": {"agree": 3, "disagree": 0, "too_close_to_tell": 4}, "on_each_pair's_order": {"agree": 15, "disagree": 0, "too_close_to_tell": 6}}, "run_times": ["a search for a fragment's layers with the learned potential PET-MAD (144 atoms): 3,746 s on 16 vCPUs (AMD EPYC).", "anneals by molecular dynamics, and relaxations with a learned potential, and not DFT, 7 runs (69 to 129 atoms): 91 to 136 s each on one shared H100.", "relaxations with a learned potential, and not DFT, 7 runs (69 to 129 atoms): 1 to 4 s each on one shared H100.", "rev-vdW-DF2 relaxation of a slab in our DFT code, 29 runs (64 to 129 atoms): 17 to 427 s each on 16 vCPUs (AMD EPYC, Intel Xeon).", "rev-vdW-DF2 single point on a slab in our DFT code, with a search for lower electronic states, 9 runs (64 to 129 atoms): 16 to 303 s each on 16 vCPUs (AMD EPYC, Intel Xeon).", "r²SCAN+rVV10 single point on a slab in our DFT code, with a search for lower electronic states, 8 runs (64 to 129 atoms): 87 to 176 s each on 16 vCPUs (AMD EPYC).", "optB88-vdW single point on a slab in our DFT code, with a search for lower electronic states, 8 runs (64 to 129 atoms): 23 to 61 s each on 16 vCPUs (AMD EPYC).", "RPBE single point on a slab in our DFT code, with a search for lower electronic states, 8 runs (64 to 129 atoms): 19 to 45 s each on 16 vCPUs (AMD EPYC).", "rev-vdW-DF2 force constants of an adsorbate by finite differences in our DFT code, 7 runs (69 to 129 atoms): 372 to 585 s each on 16 vCPUs (AMD EPYC, Intel Xeon)."]}